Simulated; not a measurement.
{"series": "Added Cl atoms in amorphous In–Ga–Zn oxide (In:Ga:Zn = 2:1:2)", "what_changes": "the site", "about": "These values are gathered from the members' own records, and the series may have further members that aren't given here. A pair of members is compared in the methods that have both. The methods disagree on it if two put it in opposite orders, each by more than any stated margin, and it's otherwise too close to tell if one is within that margin. Signs are counted likewise. A percentage is null where the mean size is within the margin. Agreement between methods doesn't show that they're right.", "quantities": [{"quantity": "the formation energy at charge −1, in eV", "methods_and_checks": ["Plane-wave PAW DFT in our DFT code, in periodic amorphous cells of about 72 metal atoms that a learned potential quenched and r²SCAN relaxed. r²SCAN found the structures, and the hybrids are single points there. DD-PBE0 has 1/ε∞ of exact exchange, and HISS is a double range-separated hybrid. Each site is an O that was chosen at random, apart from its cell's others. \"HSE06, relaxed\" is no single point, but has each structure converged again in HSE06. At each charge DFT relaxed starting structures about the site. Where a first round of those gave a form of the wanted sort, with an even number of electrons, a learned potential proposed more. The lowest form of that sort was taken, which needn't be the lowest in the cell. Where hops were searched, it then settled, step by step, into any lower minimum that it reaches with its charge kept, either over less than 0.2 eV or, if that minimum is no hop away, by a way no higher than its lowest hop. The film wasn't annealed about it. Only the ion Cl⁻ was searched, between the film's atoms or in the place of an O that it pushes out. The first starts lay within about 3.5 Å of the chosen O, and were followed wherever they relaxed to. A formation energy has the Fermi level at the same method's conduction edge, counts Cl from ½Cl₂ at rest, and has Kumagai and Oba's correction for a charge's images. A site that has no such form, as one that traps nothing, has no value. At 30 sites of ten such defects in three compositions, r²SCAN's search was repeated with up to twice the starts and other random shakes. Of their 55 forms, 51 kept their energy within 0.05 eV. The other four differed by 0.3 to 0.5 eV (20 to 35% of r²SCAN's mean gap), two each way, so a search can miss a lower form. In cells four times as large, relaxed again in r²SCAN at the lower cutoff and with no new search, 55 formation energies moved by 0.13 eV, and 39 levels by 0.12 (root mean squares; both about 9% of that gap). Those of charged added O, of two holes and of two trapped electrons moved by up to 0.5. At the same structures, 16 r²SCAN levels differed in VASP by 0.04 eV, and 47 formation energies by 0.08 (root mean squares; 3 and 6% of that gap). No energy or level of this defect in an amorphous film was compared with a measurement, so those and their trends with composition are unchecked. In crystals, the enthalpies of making ZnCl₂, GaCl₃ and InCl₃ from their metals' oxides and Cl₂, with O₂ given off, were compared with measured ones, at 298 K and with r²SCAN's harmonic modes. HSE06's were 0.06 eV off for each Cl (a root mean square; 25% of these small enthalpies), within our bar of 0.2 eV, r²SCAN's 28%, DD-PBE0's 24% and HISS's 9%. HSE06's changes between metals were off by 12% of the measured changes, within our bar of 50%. None has dispersion, which would lower these open crystals, so errors may cancel there. HSE06's gap of amorphous InGaZnO₄ is 21% under measured ones, and DD-PBE0's and HISS's are 8 to 9% over."], "members": [{"member": "cell 1, site 81", "note": "Its own metals are In2Zn2.", "r²SCAN": -0.54, "HSE06": -0.4, "DD-PBE0": -0.8, "HISS": -0.9, "HSE06, relaxed": -0.44}, {"member": "cell 2, site 93", "note": "Its own metals are GaZn.", "r²SCAN": -0.29, "HSE06": -0.22, "DD-PBE0": -0.64, "HISS": -0.95, "HSE06, relaxed": -0.27}, {"member": "cell 3, site 116", "note": "Its own metals are InZn2. A form of it settled lower while its hops were searched.", "r²SCAN": -0.39, "HSE06": -0.24, "DD-PBE0": -0.63, "HISS": -0.76, "HSE06, relaxed": -0.28}, {"member": "cell 4, site 117", "note": "Its own metals are In2Zn. A form of it settled lower while its hops were searched.", "r²SCAN": -1.35, "HSE06": -1.4, "DD-PBE0": -1.83, "HISS": -2.26, "HSE06, relaxed": -1.4}, {"member": "cell 5, site 157", "note": "Its own metals are In2GaZn2. A form of it settled lower while its hops were searched.", "r²SCAN": -0.5, "HSE06": -0.39, "DD-PBE0": -0.8, "HISS": -0.96, "HSE06, relaxed": -0.43}, {"member": "cell 6, site 87", "note": "Its own metals are InZn.", "r²SCAN": -1.3, "HSE06": -1.05, "DD-PBE0": -1.44, "HISS": -1.49, "HSE06, relaxed": -1.1}, {"member": "cell 7, site 105", "note": "Its own metals are InZn.", "r²SCAN": -1.42, "HSE06": -1.27, "DD-PBE0": -1.67, "HISS": -1.84, "HSE06, relaxed": -1.3}], "agreement": {"margin": 0.05, "all methods": {"on_each_member's_sign": {"agree": 7, "disagree": 0}, "on_each_pair's_order": {"agree": 15, "disagree": 2, "too_close_to_tell": 4}}, "HSE06 against r²SCAN": {"on_each_member's_sign": {"agree": 7, "disagree": 0}, "on_each_pair's_order": {"agree": 17, "disagree": 1, "too_close_to_tell": 3}, "mean_difference": 0.117, "mean_absolute_difference_as_percent_of_the_mean_size": 15.9, "mean_absolute_difference_in_changes_between_members_as_percent_of_their_mean_size": 18.0}, "DD-PBE0 against r²SCAN": {"on_each_member's_sign": {"agree": 7, "disagree": 0}, "on_each_pair's_order": {"agree": 17, "disagree": 1, "too_close_to_tell": 3}, "mean_difference": -0.289, "mean_absolute_difference_as_percent_of_the_mean_size": 34.9, "mean_absolute_difference_in_changes_between_members_as_percent_of_their_mean_size": 21.1}, "HISS against r²SCAN": {"on_each_member's_sign": {"agree": 7, "disagree": 0}, "on_each_pair's_order": {"agree": 15, "disagree": 2, "too_close_to_tell": 4}, "mean_difference": -0.481, "mean_absolute_difference_as_percent_of_the_mean_size": 58.2, "mean_absolute_difference_in_changes_between_members_as_percent_of_their_mean_size": 46.6}, "HSE06, relaxed against r²SCAN": {"on_each_member's_sign": {"agree": 7, "disagree": 0}, "on_each_pair's_order": {"agree": 17, "disagree": 1, "too_close_to_tell": 3}, "mean_difference": 0.0814, "mean_absolute_difference_as_percent_of_the_mean_size": 11.6, "mean_absolute_difference_in_changes_between_members_as_percent_of_their_mean_size": 16.2}}}, {"quantity": "the barrier of the lowest hop found at charge −1 (Cl moves to another place), in eV", "methods_and_checks": ["Plane-wave PAW DFT in our DFT code, in periodic amorphous cells of about 72 metal atoms that a learned potential quenched and r²SCAN relaxed. r²SCAN found the structures, and the hybrids are single points there. DD-PBE0 has 1/ε∞ of exact exchange, and HISS is a double range-separated hybrid. Each site is an O that was chosen at random, apart from its cell's others. \"HSE06, relaxed\" is no single point, but has each structure converged again in HSE06. At each charge DFT relaxed starting structures about the site. Where a first round of those gave a form of the wanted sort, with an even number of electrons, a learned potential proposed more. The lowest form of that sort was taken, which needn't be the lowest in the cell. Where hops were searched, it then settled, step by step, into any lower minimum that it reaches with its charge kept, either over less than 0.2 eV or, if that minimum is no hop away, by a way no higher than its lowest hop. The film wasn't annealed about it. Only the ion Cl⁻ was searched, between the film's atoms or in the place of an O that it pushes out. The first starts lay within about 3.5 Å of the chosen O, and were followed wherever they relaxed to. A hop moves the defect by over 1.5 Å, or changes which anions are bonded to each other. It keeps its charge all the way, and in r²SCAN has a barrier back of at least 0.15 eV. Ways on which the charge leaves for a band weren't aimed at, and don't count. A move of under 2.5 Å counts only if the ion both loses a metal and gains one. Changing places with an O was hardly searched. A hop may only cross the void that it's in, and leaving that can take several times as much, so the lowest doesn't show how mobile it is. A hop's barrier is r²SCAN's highest saddle over the start, with no zero-point energy or correction for images. Where it has several, those within 0.1 eV of that one were tested too, and some lower ones, as where its prefactor is large. Its rate adds the waiting time over any of them that lengthens the wait by a quarter or more in some method. An untested one may still be the slowest. A rate is along that one way, and counts no time in any minimum but the start. A hop's end may fall further. A single hop may be undone, so these aren't the activation energies of diffusion. A hop is a site's lowest of its sort in r²SCAN, even where the defect would sooner ionise. A site has no value where none of that sort was converged, and may have none where its search suggests a lower one, so those that have one needn't be typical. Nor has it one in a method in which the hop is shallow, with a filled level at its start or a counted saddle over the conduction edge or within 0.3 eV of it. Of a site's hops that end with the same sort of bonds among anions, only the lowest counts, and none does where a lower way was left unjoined. At 14 sites of seven such defects in two compositions, r²SCAN's search was repeated with about twice the starts and paths. Two, of F and Cl in an O's place, found lower starts and hadn't ended. Of the others' 14 lowest barriers, eight stayed within 0.05 eV, and six fell, by 3 to 23%, so a lower hop is often missed. Converged again in cells four times as large, in r²SCAN at the lower cutoff, 13 barriers moved by 0.06 eV (root mean square; 4% of their mean), and one of them by about 20%. Another, which moves 26 atoms, didn't converge there. At the same structures, 94 r²SCAN barriers, none of them O₂'s, differed in VASP by 0.05 eV (root mean square; 4% of their mean), and the oxide ion's by 9%. Against the RPA at the same structures, 131 barriers of F, Cl, N₂ and the oxide ion differed by 8% in r²SCAN, 4% in HSE06, 5% in DD-PBE0 and 14% in HISS (root mean squares, over their mean of 1.3 eV). These defects' prefactors weren't tested, and nor was the harmonic approximation. We know of no measured barrier or rate that is surely this defect's, so these values are unchecked."], "members": [{"member": "cell 1, site 81", "note": "Its own metals are In2Zn2.", "r²SCAN": 1.33, "HSE06": 1.38, "DD-PBE0": 1.4, "HISS": 1.54, "HSE06, relaxed": 1.37}, {"member": "cell 2, site 93", "note": "Its own metals are GaZn.", "r²SCAN": 1.21, "HSE06": 1.21, "DD-PBE0": 1.22, "HISS": 1.37, "HSE06, relaxed": 1.22}, {"member": "cell 3, site 116", "note": "Its own metals are InZn2. It starts from a lower form than the first search's, into which it settled.", "r²SCAN": 0.78, "HSE06": 0.84, "DD-PBE0": 0.83, "HISS": 0.87, "HSE06, relaxed": 0.85}, {"member": "cell 5, site 157", "note": "Its own metals are In2GaZn2.", "r²SCAN": 1.03, "HSE06": 1.08, "DD-PBE0": 1.1, "HISS": 1.22, "HSE06, relaxed": 1.07}, {"member": "cell 6, site 87", "note": "Its own metals are InZn. Its defect led to a lower form of the cell. It starts from a lower form than the first search's, into which it settled.", "r²SCAN": 1.71, "HSE06": 1.58, "DD-PBE0": 1.57, "HISS": 1.51, "HSE06, relaxed": 1.59}, {"member": "cell 7, site 105", "note": "Its own metals are InZn.", "r²SCAN": 1.88, "HSE06": 1.92, "DD-PBE0": 1.93, "HISS": 2.04, "HSE06, relaxed": 1.92}], "agreement": {"margin": 0.05, "all methods": {"on_each_member's_sign": {"agree": 6, "disagree": 0}, "on_each_pair's_order": {"agree": 14, "disagree": 0, "too_close_to_tell": 1}}, "HSE06 against r²SCAN": {"on_each_member's_sign": {"agree": 6, "disagree": 0}, "on_each_pair's_order": {"agree": 15, "disagree": 0}, "mean_difference": 0.0117, "mean_absolute_difference_as_percent_of_the_mean_size": 4.2, "mean_absolute_difference_in_changes_between_members_as_percent_of_their_mean_size": 14.5}, "DD-PBE0 against r²SCAN": {"on_each_member's_sign": {"agree": 6, "disagree": 0}, "on_each_pair's_order": {"agree": 15, "disagree": 0}, "mean_difference": 0.0183, "mean_absolute_difference_as_percent_of_the_mean_size": 4.9, "mean_absolute_difference_in_changes_between_members_as_percent_of_their_mean_size": 16.1}, "HISS against r²SCAN": {"on_each_member's_sign": {"agree": 6, "disagree": 0}, "on_each_pair's_order": {"agree": 14, "disagree": 0, "too_close_to_tell": 1}, "mean_difference": 0.102, "mean_absolute_difference_as_percent_of_the_mean_size": 12.7, "mean_absolute_difference_in_changes_between_members_as_percent_of_their_mean_size": 30.7}, "HSE06, relaxed against r²SCAN": {"on_each_member's_sign": {"agree": 6, "disagree": 0}, "on_each_pair's_order": {"agree": 15, "disagree": 0}, "mean_difference": 0.0133, "mean_absolute_difference_as_percent_of_the_mean_size": 4.0, "mean_absolute_difference_in_changes_between_members_as_percent_of_their_mean_size": 13.6}}}]}